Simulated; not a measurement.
{"material": "VIr on β-Ga₂O₃(100)", "family": "contacts to zinc oxide and gallium oxide", "design": {"semiconductor": "beta-Ga2O3", "face": "(100)", "contact": "VIr"}, "name": "VIr on β-Ga₂O₃(100)", "semiconductor": "beta-Ga2O3", "semiconductor_face": "(100)", "contact": "VIr", "contact_structure": "relaxed from COD 2310206", "contact_space_group": "Cmmm", "spin": "none, so any magnetic order is left out", "terminating_element": null, "segregated_element": null, "method": "Periodic cells of alternating semiconductor and contact, each with two interfaces and its own orientation of the contact, which takes the strain. The learned potential PET-MAD chose each cell's endings and arrangement. The DFT code then relaxed all but the semiconductor's middle in r²SCAN (PAW, 480 eV). A barrier joins r²SCAN's Fermi level to the bulk's HSE06 band edges through the electrostatic potential in that middle. It and the interface energy are means of the cell's two interfaces. The interface energy is against the bulk semiconductor and the strained contact, whose strain energy is the learned potential's, at the chemical potentials given, which are in the middle of any range that is left free, and against the pure element for any added atoms. That with no reservoir has each cell at the potentials that favour it least, of those that the two crystals allow. A relaxation has settled once its forces are under 0.12 eV/Å and the next step promises under 0.03 eV, or once they are under 0.35 eV/Å and two steps have gained under 0.03 eV.", "check_against_measurements": {"summary": "This method failed its comparison with measurements on such contacts. Against published electron barriers of 28 contacts on ZnO and β-Ga₂O₃, it was 0.57 eV off (root mean square), and 0.28 eV too low on average. The difference between two contacts was 0.75 eV off, which is worse than the 0.25 eV of predicting none, as it makes barriers vary with the metal far more than measured ones do. Compounds and interface energies are unchecked. That comparison came before the search was made to favour stoichiometric faces, and a rerun of most of its cases was still worse than predicting none. The calculated gaps of ZnO and β-Ga₂O₃ are only 2.50 and 4.19 eV, against a measured 3.35 (as quoted in Allen's thesis, University of Canterbury, 2008) and 4.88 (as quoted by Mock et al., Physical Review B 96, 245205, 2017), so hole barriers are probably too low. So these values are this method's, and aren't known to be a real contact's.", "properties": {}}, "notes": ["every interface is clean and at 0 K; the search lets the outer 3 to 4 Å of each crystal mix, which for a reactive metal can take up most or all of the contact, as that may be only 11 Å thick", "the search is short and can miss the lowest arrangement, and the barriers have no image lowering or band bending", "the k-mesh is shifted to leave out the zone's centre, so states at a band's very edge aren't sampled; a negative barrier means that the Fermi level lies in the band, and its size is rough", "in choosing the cells, any more or less O than a stoichiometric face has was priced at whichever end of the semiconductor's range of chemical potentials favours it least"], "caution": "Some of these results are doubtful; see the notes after them.", "electron_barrier_eV": 0.39, "hole_barrier_eV": 3.8, "hse06_band_gap_eV": 4.19, "interface_energy_J_per_m2": 1.19, "interface_energy_with_no_reservoir_J_per_m2": 2.13, "values_are": "means over the cells", "cells_without_a_result": 0, "barrier_standard_error_eV": 0.16, "barrier_standard_error_is": "from these cells' scatter", "chemical_potentials_against_the_elements_eV": {"Ga": -2.61, "O": -1.74, "V": -0.61, "Ir": -0.61}, "cells": [{"contact_face": "(110)", "contact_strains_percent": [3.3, 3.1], "area_angstrom2": 52.9, "formula": "Ga45Ir24O69V27", "electron_barrier_eV": 0.44, "hole_barrier_eV": 3.74, "interface_energy_J_per_m2": 1.26, "rough_electron_barriers_at_the_semiconductors_upper_and_lower_faces_from_the_field_in_its_middle_eV": [0.64, 0.24], "k_mesh": [6, 4, 1], "largest_force_eV_per_angstrom": 0.102, "relaxation_settled": true, "thickest_mixed_layer_angstrom": 0.1, "contact_atoms": 51, "contact_atoms_over_3.6_angstrom_from_the_semiconductors": 32, "structure_from_the_learned_potential": {"lattice_angstrom": [[0.0, 5.808, 0.0], [-9.115, 0.0, 0.0], [3.762, -1.539, 36.599]], "species": ["V", "V", "V", "V", "Ir", "Ir", "Ir", "Ir", "Ir", "Ir", "Ir", "Ir", "V", "V", "V", "V", "V", "V", "O", "O", "O", "O", "Ga", "Ga", "Ga", "Ga", "O", "O", "O", "O", "O", "O", "Ga", "Ga", "Ga", "Ga", "Ga", "Ga", "O", "O", "O", "O", "O", "O", "O", "O", "O", "O", "O", "O", "Ga", "Ga", "Ga", "Ga", "Ga", "Ga", "O", "O", "O", "O", "O", "O", "Ga", "Ga", "Ga", "Ga", "Ga", "Ga", "O", "O", "O", "O", "O", "O", "O", "O", "O", "O", "O", "O", "Ga", "Ga", "Ga", "Ga", "Ga", "Ga", "O", "O", "O", "O", "O", "O", "Ga", "Ga", "Ga", "Ga", "Ga", "Ga", "O", "O", "O", "O", "O", "O", "O", "O", "O", "O", "O", "O", "Ga", "Ga", "Ga", "Ga", "Ga", "Ga", "O", "O", "O", "O", "O", "O", "Ga", "Ga", "O", "Ga", "Ga", "V", "O", "O", "O", "Ga", "O", "V", "V", "V", "V", "Ir", "Ir", "Ir", "Ir", "Ir", "Ir", "Ir", "Ir", "V", "V", "V", "V", "V", "V", "V", "V", "Ir", "Ir", "Ir", "Ir", "Ir", "Ir", "Ir", "Ir", "V", "V", "V", "V"], "cartesian_positions_angstrom": [[-6.297, 1.463, -15.328], [-6.297, 4.434, -15.329], [-1.71, 1.509, -15.116], [-1.71, 4.388, -15.117], [-3.927, 0.044, -14.948], [-3.972, 2.949, -14.932], [-8.611, 0.044, -14.889], [-8.544, 2.95, -14.872], [-6.282, 0.045, -13.282], [-6.231, 2.951, -13.278], [-1.756, 2.948, -12.926], [-1.707, 0.046, -12.912], [-4.085, 1.402, -12.806], [-4.091, 4.489, -12.808], [-8.462, 1.533, -12.662], [-8.464, 4.364, -12.655], [-6.145, 2.942, -10.98], [-0.066, 2.946, -10.908], [-4.497, 1.647, -10.906], [-4.498, 4.241, -10.892], [-7.668, 1.633, -10.836], [-7.664, 4.254, -10.821], [-2.918, 2.952, -10.712], [-1.461, -0.008, -10.4], [-4.492, 0.043, -9.944], [-7.626, 0.042, -9.872], [-2.883, 0.041, -9.1], [-0.124, 0.061, -9.043], [-6.041, 0.079, -8.988], [-6.09, 2.916, -8.95], [-0.046, 2.91, -8.895], [-3.03, 2.892, -8.852], [-7.612, 2.934, -7.885], [-4.6, 2.935, -7.853], [-1.508, 2.935, -7.793], [-3.006, 5.76, -7.069], [-0.028, 5.757, -7.056], [-6.073, 5.764, -7.025], [-7.602, 4.571, -7.07], [-4.542, 4.571, -7.056], [-1.523, 4.536, -6.932], [-4.55, 1.343, -6.919], [-7.599, 1.347, -6.924], [-1.524, 1.335, -6.872], [-3.053, 0.154, -5.073], [0.017, 0.153, -5.073], [-6.078, 0.152, -5.074], [-3.038, 2.77, -4.931], [0.0, 2.77, -4.931], [-6.076, 2.77, -4.931], [-1.519, 1.561, -4.864], [-7.596, 1.561, -4.864], [-4.557, 1.561, -4.864], [-3.038, 4.38, -4.054], [0.0, 4.38, -4.054], [-6.076, 4.38, -4.054], [-1.519, 4.423, -3.02], [-7.596, 4.423, -3.02], [-4.557, 4.423, -3.02], [-1.519, 1.426, -2.931], [-7.596, 1.426, -2.931], [-4.557, 1.426, -2.931], [0.0, 1.469, -1.897], [-6.076, 1.469, -1.897], [-3.038, 1.469, -1.897], [-1.519, 4.288, -1.087], [-7.596, 4.288, -1.087], [-4.557, 4.288, -1.087], [0.0, 3.079, -1.02], [-6.076, 3.079, -1.02], [-3.038, 3.079, -1.02], [0.0, 5.69, -0.913], [-6.076, 5.69, -0.913], [-3.038, 5.69, -0.913], [-1.519, 4.504, 0.913], [-7.596, 4.504, 0.913], [-4.557, 4.504, 0.913], [-1.519, 1.308, 1.02], [-7.596, 1.308, 1.02], [-4.557, 1.308, 1.02], [0.0, 0.099, 1.087], [-6.076, 0.099, 1.087], [-3.038, 0.099, 1.087], [-1.519, 2.918, 1.897], [-7.596, 2.918, 1.897], [-4.557, 2.918, 1.897], [0.0, 2.961, 2.931], [-6.076, 2.961, 2.931], [-3.038, 2.961, 2.931], [0.0, 5.772, 3.02], [-6.076, 5.772, 3.02], [-3.038, 5.772, 3.02], [-7.596, 0.006, 4.054], [-4.557, 0.006, 4.054], [-1.519, 0.006, 4.054], [0.0, 2.826, 4.864], [-6.076, 2.826, 4.864], [-3.038, 2.826, 4.864], [-7.596, 1.616, 4.931], [-4.557, 1.616, 4.931], [-1.519, 1.616, 4.931], [-7.588, 4.238, 5.076], [-4.55, 4.238, 5.051], [-1.533, 4.239, 5.078], [-6.039, 3.043, 6.884], [-3.067, 3.042, 6.898], [-0.008, 3.034, 6.876], [-0.012, 5.683, 6.978], [-6.073, 5.622, 7.045], [-3.037, 5.622, 7.085], [-4.56, 4.428, 7.008], [-7.643, 4.442, 7.061], [-1.478, 4.431, 7.072], [-6.037, 1.458, 7.829], [-3.065, 1.464, 7.851], [-9.1, 1.454, 7.903], [-7.524, 1.577, 8.851], [-1.568, 1.625, 8.885], [-4.556, 1.453, 9.001], [-4.574, 4.298, 9.003], [-7.724, 4.276, 9.009], [-1.41, 4.29, 9.043], [-2.992, 4.333, 9.884], [-6.158, 4.296, 9.882], [-9.097, 0.376, 10.275], [-9.111, 4.309, 10.353], [-1.493, 1.391, 10.772], [-7.67, 1.337, 10.849], [-6.258, 0.063, 10.901], [-6.248, 2.738, 10.904], [-2.926, 0.072, 10.922], [-4.572, 1.481, 10.904], [-2.992, 2.797, 10.941], [-7.059, 2.812, 12.718], [-6.975, 0.017, 12.767], [-2.573, 2.942, 12.856], [-2.624, 5.705, 12.879], [-0.241, 4.291, 13.038], [-0.235, 1.436, 13.067], [-4.798, 4.31, 13.339], [-4.783, 1.412, 13.355], [-7.11, 4.307, 14.979], [-7.062, 1.42, 14.98], [-2.469, 1.414, 14.993], [-2.437, 4.313, 15.007], [-0.208, 5.765, 15.19], [-0.212, 2.853, 15.213], [-4.808, 5.733, 15.373], [-4.802, 2.886, 15.38], [-3.214, 5.764, 17.116], [-7.792, 5.765, 17.084], [-3.213, 2.86, 17.119], [-7.793, 2.858, 17.094], [-5.554, 1.409, 17.438], [-0.947, 1.409, 17.377], [-5.558, 4.314, 17.442], [-0.946, 4.315, 17.386], [-3.291, 1.409, 19.258], [-7.792, 1.41, 19.293], [-3.299, 4.315, 19.251], [-7.788, 4.317, 19.28], [-5.541, 5.768, 19.626], [-0.94, 5.762, 19.529], [-5.541, 2.856, 19.626], [-0.94, 2.86, 19.528]]}, "structure_relaxed_in_r2scan": {"lattice_angstrom": [[0.0, 5.808, 0.0], [-9.115, 0.0, 0.0], [3.699, -1.541, 36.509]], "species": ["V", "V", "V", "V", "Ir", "Ir", "Ir", "Ir", "Ir", "Ir", "Ir", "Ir", "V", "V", "V", "V", "V", "V", "O", "O", "O", "O", "Ga", "Ga", "Ga", "Ga", "O", "O", "O", "O", "O", "O", "Ga", "Ga", "Ga", "Ga", "Ga", "Ga", "O", "O", "O", "O", "O", "O", "O", "O", "O", "O", "O", "O", "Ga", "Ga", "Ga", "Ga", "Ga", "Ga", "O", "O", "O", "O", "O", "O", "Ga", "Ga", "Ga", "Ga", "Ga", "Ga", "O", "O", "O", "O", "O", "O", "O", "O", "O", "O", "O", "O", "Ga", "Ga", "Ga", "Ga", "Ga", "Ga", "O", "O", "O", "O", "O", "O", "Ga", "Ga", "Ga", "Ga", "Ga", "Ga", "O", "O", "O", "O", "O", "O", "O", "O", "O", "O", "O", "O", "Ga", "Ga", "Ga", "Ga", "Ga", "Ga", "O", "O", "O", "O", "O", "O", "Ga", "Ga", "O", "Ga", "Ga", "V", "O", "O", "O", "Ga", "O", "V", "V", "V", "V", "Ir", "Ir", "Ir", "Ir", "Ir", "Ir", "Ir", "Ir", "V", "V", "V", "V", "V", "V", "V", "V", "Ir", "Ir", "Ir", "Ir", "Ir", "Ir", "Ir", "Ir", "V", "V", "V", "V"], "cartesian_positions_angstrom": [[-6.112, 1.484, -15.353], [-6.112, 4.417, -15.351], [-1.553, 1.504, -15.106], [-1.551, 4.392, -15.117], [-3.756, 0.046, -14.928], [-3.856, 2.951, -14.947], [-8.465, 0.045, -14.941], [-8.336, 2.951, -14.866], [-6.199, 0.049, -13.347], [-6.093, 2.948, -13.263], [-1.725, 2.949, -12.952], [-1.473, 0.044, -12.849], [-4.008, 1.39, -12.798], [-4.02, 4.514, -12.806], [-8.383, 1.533, -12.739], [-8.378, 4.37, -12.733], [-6.258, 2.948, -10.984], [-0.034, 2.962, -10.964], [-4.494, 1.647, -10.91], [-4.493, 4.255, -10.9], [-7.691, 1.588, -10.874], [-7.679, 4.32, -10.862], [-2.88, 2.966, -10.712], [-1.503, -0.052, -10.343], [-4.506, 0.05, -9.944], [-7.648, 0.053, -9.834], [-2.926, 0.04, -9.032], [-0.133, 0.056, -8.992], [-6.056, 0.076, -8.961], [-6.096, 2.922, -8.922], [-0.019, 2.91, -8.885], [-3.038, 2.895, -8.824], [-7.61, 2.939, -7.867], [-4.601, 2.938, -7.852], [-1.499, 2.934, -7.816], [-3.012, 5.75, -7.066], [-0.035, 5.751, -7.044], [-6.072, 5.76, -7.016], [-7.602, 4.567, -7.012], [-4.551, 4.559, -6.997], [-1.522, 4.523, -6.905], [-4.562, 1.347, -6.88], [-7.599, 1.35, -6.883], [-1.522, 1.341, -6.848], [-3.048, 0.16, -5.041], [0.014, 0.16, -5.037], [-6.076, 0.16, -5.038], [-3.038, 2.77, -4.931], [0.0, 2.77, -4.931], [-6.076, 2.77, -4.931], [-1.519, 1.561, -4.864], [-7.596, 1.561, -4.864], [-4.557, 1.561, -4.864], [-3.038, 4.38, -4.054], [0.0, 4.38, -4.054], [-6.076, 4.38, -4.054], [-1.519, 4.423, -3.02], [-7.596, 4.423, -3.02], [-4.557, 4.423, -3.02], [-1.519, 1.426, -2.931], [-7.596, 1.426, -2.931], [-4.557, 1.426, -2.931], [0.0, 1.469, -1.897], [-6.076, 1.469, -1.897], [-3.038, 1.469, -1.897], [-1.519, 4.288, -1.087], [-7.596, 4.288, -1.087], [-4.557, 4.288, -1.087], [0.0, 3.079, -1.02], [-6.076, 3.079, -1.02], [-3.038, 3.079, -1.02], [0.0, 5.69, -0.913], [-6.076, 5.69, -0.913], [-3.038, 5.69, -0.913], [-1.519, 4.504, 0.913], [-7.596, 4.504, 0.913], [-4.557, 4.504, 0.913], [-1.519, 1.308, 1.02], [-7.596, 1.308, 1.02], [-4.557, 1.308, 1.02], [0.0, 0.099, 1.087], [-6.076, 0.099, 1.087], [-3.038, 0.099, 1.087], [-1.519, 2.918, 1.897], [-7.596, 2.918, 1.897], [-4.557, 2.918, 1.897], [0.0, 2.961, 2.931], [-6.076, 2.961, 2.931], [-3.038, 2.961, 2.931], [0.0, 5.772, 3.02], [-6.076, 5.772, 3.02], [-3.038, 5.772, 3.02], [-7.596, 0.006, 4.054], [-4.557, 0.006, 4.054], [-1.519, 0.006, 4.054], [0.0, 2.826, 4.864], [-6.076, 2.826, 4.864], [-3.038, 2.826, 4.864], [-7.596, 1.616, 4.931], [-4.557, 1.616, 4.931], [-1.519, 1.616, 4.931], [-7.589, 4.231, 5.045], [-4.548, 4.231, 5.021], [-1.533, 4.233, 5.048], [-6.027, 3.04, 6.85], [-3.075, 3.043, 6.87], [-0.012, 3.03, 6.853], [-0.017, 5.704, 6.939], [-6.072, 5.62, 7.005], [-3.048, 5.64, 7.038], [-4.559, 4.428, 7.004], [-7.661, 4.447, 7.05], [-1.478, 4.441, 7.065], [-6.012, 1.45, 7.816], [-3.064, 1.467, 7.862], [-9.095, 1.444, 7.944], [-7.486, 1.613, 8.811], [-1.579, 1.68, 8.87], [-4.553, 1.447, 9.005], [-4.588, 4.281, 8.982], [-7.766, 4.289, 8.96], [-1.429, 4.336, 8.99], [-2.995, 4.315, 9.869], [-6.197, 4.274, 9.818], [-9.069, 0.455, 10.162], [-9.153, 4.398, 10.352], [-1.442, 1.398, 10.796], [-7.61, 1.324, 10.843], [-6.311, -0.001, 10.882], [-6.444, 2.813, 10.926], [-2.886, 0.055, 10.894], [-4.446, 1.39, 10.939], [-2.948, 2.803, 10.931], [-6.917, 2.828, 12.781], [-6.914, 0.009, 12.752], [-2.477, 2.93, 12.85], [-2.516, 5.723, 12.9], [-0.097, 4.286, 12.983], [-0.157, 1.428, 13.056], [-4.726, 4.296, 13.366], [-4.692, 1.4, 13.35], [-7.026, 4.31, 14.978], [-6.978, 1.41, 14.935], [-2.37, 1.414, 14.978], [-2.322, 4.31, 14.965], [-0.111, 5.752, 15.19], [-0.11, 2.859, 15.235], [-4.715, 5.738, 15.366], [-4.719, 2.878, 15.368], [-3.1, 5.767, 17.048], [-7.688, 5.773, 17.024], [-3.104, 2.863, 17.05], [-7.672, 2.855, 17.041], [-5.434, 1.405, 17.381], [-0.823, 1.407, 17.331], [-5.415, 4.314, 17.392], [-0.829, 4.312, 17.327], [-3.152, 1.41, 19.172], [-7.676, 1.409, 19.244], [-3.145, 4.314, 19.196], [-7.671, 4.314, 19.213], [-5.44, 5.776, 19.576], [-0.8, 5.764, 19.474], [-5.435, 2.85, 19.571], [-0.805, 2.864, 19.471]]}}, {"contact_face": "(010)", "contact_strains_percent": [5.8, 3.3], "area_angstrom2": 35.3, "formula": "Ga36Ir16O57V22", "electron_barrier_eV": 0.02, "hole_barrier_eV": 4.16, "interface_energy_J_per_m2": 0.16, "rough_electron_barriers_at_the_semiconductors_upper_and_lower_faces_from_the_field_in_its_middle_eV": [-0.18, 0.23], "k_mesh": [6, 4, 1], "largest_force_eV_per_angstrom": 0.101, "relaxation_settled": true, "thickest_mixed_layer_angstrom": 0.8, "contact_atoms": 38, "contact_atoms_over_3.6_angstrom_from_the_semiconductors": 23, "structure_from_the_learned_potential": {"lattice_angstrom": [[0.0, 5.808, 0.0], [-6.077, 0.0, 0.0], [-1.705, 1.491, 42.433]], "species": ["V", "V", "V", "V", "Ir", "Ir", "Ir", "Ir", "V", "V", "V", "V", "O", "Ga", "V", "Ga", "O", "O", "O", "O", "O", "O", "O", "O", "Ga", "Ga", "Ga", "Ga", "O", "O", "O", "O", "Ga", "Ga", "Ga", "Ga", "O", "O", "O", "O", "O", "O", "O", "O", "Ga", "Ga", "Ga", "Ga", "O", "O", "O", "O", "Ga", "Ga", "Ga", "Ga", "O", "O", "O", "O", "O", "O", "O", "O", "Ga", "Ga", "Ga", "Ga", "O", "O", "O", "O", "Ga", "Ga", "Ga", "Ga", "O", "O", "O", "O", "O", "O", "O", "O", "Ga", "Ga", "Ga", "Ga", "O", "O", "O", "O", "Ga", "Ga", "Ga", "Ga", "O", "O", "O", "O", "O", "O", "O", "O", "Ga", "V", "Ga", "V", "V", "V", "V", "Ir", "Ir", "Ir", "Ir", "V", "V", "V", "V", "Ir", "Ir", "Ir", "Ir", "V", "V", "V", "V", "Ir", "Ir", "Ir", "Ir"], "cartesian_positions_angstrom": [[-2.648, 2.87, -18.007], [-2.651, 0.004, -17.993], [-0.235, 2.892, -17.946], [-0.232, -0.012, -17.941], [-4.453, 4.336, -16.791], [-4.479, 1.454, -16.62], [-1.559, 4.324, -16.089], [-1.532, 1.456, -15.988], [-5.799, 5.661, -14.863], [-5.763, 3.03, -14.79], [-3.323, 5.695, -14.802], [-3.371, 3.0, -14.738], [-4.563, 4.378, -14.015], [-1.536, 1.486, -13.25], [-1.519, 4.437, -13.193], [-4.588, 1.19, -12.953], [-0.204, 0.086, -12.915], [-0.236, 2.93, -12.889], [-2.834, 0.063, -12.867], [-2.801, 2.957, -12.853], [-4.564, 1.546, -11.118], [-1.509, 4.314, -11.022], [-1.516, 1.682, -11.015], [-4.559, 4.175, -10.922], [-3.027, 3.012, -10.827], [-0.011, 3.008, -10.828], [-1.515, 0.103, -10.033], [-4.555, -0.03, -10.01], [-3.033, 0.077, -9.019], [-6.076, 0.079, -9.016], [-3.035, 2.884, -8.927], [-6.08, 2.884, -8.924], [-1.519, 2.926, -7.854], [-4.558, 2.924, -7.864], [-3.037, 5.754, -7.043], [-6.077, 5.754, -7.043], [-1.518, 4.546, -7.023], [-4.556, 4.55, -7.041], [-1.519, 1.34, -6.901], [-4.556, 1.344, -6.903], [-3.038, 0.149, -5.075], [0.001, 0.149, -5.076], [-3.038, 2.77, -4.931], [0.0, 2.77, -4.931], [-1.519, 1.561, -4.864], [-4.557, 1.561, -4.864], [-3.038, 4.38, -4.054], [0.0, 4.38, -4.054], [-1.519, 4.423, -3.02], [-4.557, 4.423, -3.02], [-1.519, 1.426, -2.931], [-4.557, 1.426, -2.931], [0.0, 1.469, -1.897], [-3.038, 1.469, -1.897], [-1.519, 4.288, -1.087], [-4.557, 4.288, -1.087], [0.0, 3.079, -1.02], [-3.038, 3.079, -1.02], [0.0, 5.69, -0.913], [-3.038, 5.69, -0.913], [-1.519, 4.504, 0.913], [-4.557, 4.504, 0.913], [-1.519, 1.308, 1.02], [-4.557, 1.308, 1.02], [0.0, 0.099, 1.087], [-3.038, 0.099, 1.087], [-1.519, 2.918, 1.897], [-4.557, 2.918, 1.897], [0.0, 2.961, 2.931], [-3.038, 2.961, 2.931], [0.0, 5.772, 3.02], [-3.038, 5.772, 3.02], [-4.557, 0.006, 4.054], [-1.519, 0.006, 4.054], [0.0, 2.826, 4.864], [-3.038, 2.826, 4.864], [-4.557, 1.616, 4.931], [-1.519, 1.616, 4.931], [-4.559, 4.24, 5.081], [-1.518, 4.24, 5.081], [-3.038, 3.04, 6.904], [-0.001, 3.045, 6.909], [-3.039, 5.648, 7.044], [-0.002, 5.64, 7.07], [-4.554, 4.438, 7.043], [-1.526, 4.438, 7.044], [-6.077, 1.468, 7.869], [-3.039, 1.462, 7.868], [-1.521, 1.515, 8.94], [-4.558, 1.514, 8.939], [-4.54, 4.286, 9.02], [-1.539, 4.287, 9.023], [-0.0, 4.328, 9.982], [-3.04, 4.356, 10.06], [-1.552, 1.366, 10.832], [-4.529, 1.371, 10.836], [-3.042, 0.179, 10.899], [-6.074, 0.109, 10.971], [0.0, 2.749, 11.018], [-3.045, 2.815, 11.198], [-1.384, 1.433, 12.838], [-4.696, 1.445, 12.865], [-1.44, 4.34, 12.894], [-4.648, 4.337, 12.923], [-0.003, 2.94, 12.954], [-0.002, 5.798, 13.135], [-3.052, 3.217, 13.136], [-1.278, 1.379, 14.788], [-1.253, 4.47, 14.854], [-4.844, 1.37, 14.825], [-4.861, 4.479, 14.892], [-3.05, 2.924, 15.898], [-3.043, 0.037, 16.078], [-0.074, 2.918, 16.635], [-0.078, 0.045, 16.654], [-4.315, 1.5, 17.965], [-4.318, 4.363, 17.967], [-1.914, 4.355, 17.992], [-1.918, 1.506, 17.993], [-0.079, 5.837, 19.356], [-0.073, 2.933, 19.35], [-3.131, 5.836, 19.817], [-3.131, 2.932, 19.821], [-4.953, 4.377, 21.206], [-4.952, 1.484, 21.207], [-1.305, 4.378, 21.198], [-1.304, 1.485, 21.197], [-3.128, 5.838, 22.597], [-3.126, 2.93, 22.593], [-0.103, 5.836, 22.996], [-0.117, 2.931, 23.05]]}, "structure_relaxed_in_r2scan": {"lattice_angstrom": [[0.0, 5.808, 0.0], [-6.077, 0.0, 0.0], [-1.585, 1.514, 42.3]], "species": ["V", "V", "V", "V", "Ir", "Ir", "Ir", "Ir", "V", "V", "V", "V", "O", "Ga", "V", "Ga", "O", "O", "O", "O", "O", "O", "O", "O", "Ga", "Ga", "Ga", "Ga", "O", "O", "O", "O", "Ga", "Ga", "Ga", "Ga", "O", "O", "O", "O", "O", "O", "O", "O", "Ga", "Ga", "Ga", "Ga", "O", "O", "O", "O", "Ga", "Ga", "Ga", "Ga", "O", "O", "O", "O", "O", "O", "O", "O", "Ga", "Ga", "Ga", "Ga", "O", "O", "O", "O", "Ga", "Ga", "Ga", "Ga", "O", "O", "O", "O", "O", "O", "O", "O", "Ga", "Ga", "Ga", "Ga", "O", "O", "O", "O", "Ga", "Ga", "Ga", "Ga", "O", "O", "O", "O", "O", "O", "O", "O", "Ga", "V", "Ga", "V", "V", "V", "V", "Ir", "Ir", "Ir", "Ir", "V", "V", "V", "V", "Ir", "Ir", "Ir", "Ir", "V", "V", "V", "V", "Ir", "Ir", "Ir", "Ir"], "cartesian_positions_angstrom": [[-2.699, 2.865, -17.934], [-2.709, -0.02, -17.923], [-0.318, 2.867, -17.926], [-0.312, -0.021, -17.914], [-4.547, 4.312, -16.714], [-4.546, 1.429, -16.584], [-1.521, 4.315, -16.075], [-1.517, 1.442, -15.965], [-5.816, 5.619, -14.788], [-5.76, 3.039, -14.718], [-3.298, 5.624, -14.787], [-3.358, 3.034, -14.717], [-4.556, 4.372, -13.904], [-1.517, 1.484, -13.329], [-1.516, 4.442, -13.129], [-4.556, 1.236, -13.004], [-0.212, 0.086, -12.856], [-0.248, 2.943, -12.806], [-2.824, 0.086, -12.854], [-2.787, 2.942, -12.805], [-4.558, 1.545, -11.099], [-1.519, 4.309, -10.943], [-1.52, 1.697, -10.874], [-4.558, 4.15, -10.836], [-3.024, 2.986, -10.825], [-0.014, 2.985, -10.825], [-1.519, 0.094, -9.998], [-4.557, -0.023, -10.023], [-3.05, 0.074, -8.975], [-6.064, 0.073, -8.975], [-3.044, 2.898, -8.881], [-6.072, 2.899, -8.881], [-1.52, 2.93, -7.854], [-4.558, 2.939, -7.847], [-3.039, 5.753, -7.04], [-6.074, 5.753, -7.039], [-1.518, 4.543, -6.975], [-4.557, 4.545, -6.958], [-1.519, 1.344, -6.868], [-4.556, 1.351, -6.865], [-3.036, 0.159, -5.035], [-0.003, 0.159, -5.034], [-3.038, 2.77, -4.931], [0.0, 2.77, -4.931], [-1.519, 1.561, -4.864], [-4.557, 1.561, -4.864], [-3.038, 4.38, -4.054], [0.0, 4.38, -4.054], [-1.519, 4.423, -3.02], [-4.557, 4.423, -3.02], [-1.519, 1.426, -2.931], [-4.557, 1.426, -2.931], [0.0, 1.469, -1.897], [-3.038, 1.469, -1.897], [-1.519, 4.288, -1.087], [-4.557, 4.288, -1.087], [0.0, 3.079, -1.02], [-3.038, 3.079, -1.02], [0.0, 5.69, -0.913], [-3.038, 5.69, -0.913], [-1.519, 4.504, 0.913], [-4.557, 4.504, 0.913], [-1.519, 1.308, 1.02], [-4.557, 1.308, 1.02], [0.0, 0.099, 1.087], [-3.038, 0.099, 1.087], [-1.519, 2.918, 1.897], [-4.557, 2.918, 1.897], [0.0, 2.961, 2.931], [-3.038, 2.961, 2.931], [0.0, 5.772, 3.02], [-3.038, 5.772, 3.02], [-4.557, 0.006, 4.054], [-1.519, 0.006, 4.054], [0.0, 2.826, 4.864], [-3.038, 2.826, 4.864], [-4.557, 1.616, 4.931], [-1.519, 1.616, 4.931], [-4.559, 4.231, 5.045], [-1.519, 4.231, 5.044], [-3.04, 3.038, 6.867], [-0.001, 3.042, 6.869], [-3.04, 5.652, 6.98], [-0.002, 5.648, 7.003], [-4.556, 4.44, 7.041], [-1.525, 4.44, 7.041], [-6.078, 1.462, 7.858], [-3.041, 1.453, 7.857], [-1.521, 1.515, 8.895], [-4.559, 1.516, 8.896], [-4.545, 4.291, 8.978], [-1.536, 4.293, 8.979], [-0.002, 4.317, 9.976], [-3.041, 4.35, 10.042], [-1.551, 1.381, 10.826], [-4.532, 1.384, 10.83], [-3.043, 0.195, 10.8], [-6.078, 0.118, 10.881], [-0.002, 2.751, 10.975], [-3.043, 2.815, 11.136], [-1.375, 1.386, 12.763], [-4.708, 1.394, 12.774], [-1.423, 4.37, 12.815], [-4.663, 4.361, 12.835], [-0.008, 2.929, 12.994], [-0.006, 5.785, 13.05], [-3.046, 3.251, 13.136], [-1.296, 1.41, 14.757], [-1.266, 4.463, 14.818], [-4.806, 1.391, 14.77], [-4.835, 4.473, 14.837], [-3.054, 2.928, 15.919], [-3.044, 0.032, 16.035], [-0.032, 2.922, 16.533], [-0.03, 0.046, 16.55], [-4.274, 1.502, 17.939], [-4.281, 4.374, 17.945], [-1.872, 4.376, 17.95], [-1.879, 1.499, 17.947], [-0.041, 5.842, 19.295], [-0.039, 2.936, 19.295], [-3.081, 5.84, 19.731], [-3.08, 2.938, 19.73], [-4.928, 4.384, 21.145], [-4.929, 1.488, 21.143], [-1.241, 4.383, 21.142], [-1.239, 1.489, 21.141], [-3.088, 5.844, 22.548], [-3.089, 2.932, 22.536], [-0.055, 5.842, 22.907], [-0.056, 2.938, 22.955]]}}, {"contact_face": "(021)", "contact_strains_percent": [4.0, 1.1], "area_angstrom2": 52.9, "formula": "Ga48Ir28O74V30", "electron_barrier_eV": 0.3, "hole_barrier_eV": 3.89, "interface_energy_J_per_m2": 1.47, "rough_electron_barriers_at_the_semiconductors_upper_and_lower_faces_from_the_field_in_its_middle_eV": [0.52, 0.08], "k_mesh": [6, 4, 1], "largest_force_eV_per_angstrom": 0.072, "relaxation_settled": true, "thickest_mixed_layer_angstrom": 0.0, "contact_atoms": 58, "contact_atoms_over_3.6_angstrom_from_the_semiconductors": 40, "structure_from_the_learned_potential": {"lattice_angstrom": [[0.0, 5.808, 0.0], [-9.115, 0.0, 0.0], [-0.985, -0.024, 40.723]], "species": ["V", "V", "Ir", "V", "Ir", "V", "Ir", "Ir", "Ir", "Ir", "Ir", "V", "V", "Ir", "V", "V", "V", "O", "V", "O", "O", "O", "Ga", "Ga", "Ga", "Ga", "O", "O", "O", "O", "O", "O", "Ga", "Ga", "Ga", "Ga", "Ga", "Ga", "O", "O", "O", "O", "O", "O", "O", "O", "O", "O", "O", "O", "Ga", "Ga", "Ga", "Ga", "Ga", "Ga", "O", "O", "O", "O", "O", "O", "Ga", "Ga", "Ga", "Ga", "Ga", "Ga", "O", "O", "O", "O", "O", "O", "O", "O", "O", "O", "O", "O", "Ga", "Ga", "Ga", "Ga", "Ga", "Ga", "O", "O", "O", "O", "O", "O", "Ga", "Ga", "Ga", "Ga", "Ga", "Ga", "O", "O", "O", "O", "O", "O", "O", "O", "O", "O", "O", "O", "Ga", "Ga", "Ga", "Ga", "Ga", "Ga", "O", "O", "O", "O", "O", "O", "Ga", "Ga", "Ga", "Ga", "O", "O", "Ga", "O", "O", "Ga", "O", "O", "O", "O", "Ga", "O", "Ga", "O", "V", "V", "V", "V", "Ir", "Ir", "Ir", "Ir", "Ir", "Ir", "Ir", "V", "V", "Ir", "V", "V", "Ir", "Ir", "V", "V", "V", "V", "Ir", "Ir", "Ir", "Ir", "V", "V", "V", "V", "Ir", "Ir", "Ir", "Ir", "V", "V", "V", "V", "Ir", "Ir"], "cartesian_positions_angstrom": [[-5.818, 1.519, -15.388], [-5.815, 4.357, -15.387], [-8.037, 0.03, -15.102], [-1.24, 1.359, -15.005], [-3.493, 2.936, -14.932], [-1.242, 4.517, -15.006], [-8.161, 2.937, -14.958], [-3.515, 0.032, -14.924], [-5.869, 0.033, -13.37], [-5.949, 2.94, -13.322], [-1.32, 2.938, -12.882], [-8.137, 4.544, -12.91], [-8.137, 1.323, -12.914], [-1.622, 0.033, -12.72], [-3.771, 1.526, -12.728], [-3.768, 4.344, -12.724], [-5.931, 2.93, -11.026], [-7.635, 1.604, -10.984], [-3.034, 2.926, -10.937], [-7.634, 4.26, -10.97], [-4.491, 1.566, -10.869], [-4.489, 4.293, -10.853], [-0.019, 2.93, -10.776], [-1.55, 0.02, -10.29], [-7.644, 0.03, -9.986], [-4.523, 0.027, -9.834], [-0.108, 0.042, -9.071], [-6.121, 0.068, -8.984], [-2.92, 0.057, -8.997], [-6.062, 2.909, -8.976], [-3.006, 2.906, -8.919], [-9.127, 2.898, -8.908], [-4.55, 2.925, -7.889], [-7.557, 2.926, -7.884], [-1.529, 2.927, -7.825], [-0.021, 5.751, -7.061], [-3.01, 5.746, -7.035], [-6.089, 5.755, -7.023], [-4.554, 4.563, -7.07], [-7.609, 4.548, -7.05], [-1.508, 4.524, -6.949], [-4.557, 1.343, -6.922], [-7.604, 1.344, -6.923], [-1.508, 1.336, -6.88], [-3.05, 0.153, -5.072], [0.015, 0.153, -5.075], [-6.076, 0.151, -5.076], [-3.038, 2.77, -4.931], [0.0, 2.77, -4.931], [-6.076, 2.77, -4.931], [-1.519, 1.561, -4.864], [-7.596, 1.561, -4.864], [-4.557, 1.561, -4.864], [-3.038, 4.38, -4.054], [0.0, 4.38, -4.054], [-6.076, 4.38, -4.054], [-1.519, 4.423, -3.02], [-7.596, 4.423, -3.02], [-4.557, 4.423, -3.02], [-1.519, 1.426, -2.931], [-7.596, 1.426, -2.931], [-4.557, 1.426, -2.931], [0.0, 1.469, -1.897], [-6.076, 1.469, -1.897], [-3.038, 1.469, -1.897], [-1.519, 4.288, -1.087], [-7.596, 4.288, -1.087], [-4.557, 4.288, -1.087], [0.0, 3.079, -1.02], [-6.076, 3.079, -1.02], [-3.038, 3.079, -1.02], [0.0, 5.69, -0.913], [-6.076, 5.69, -0.913], [-3.038, 5.69, -0.913], [-1.519, 4.504, 0.913], [-7.596, 4.504, 0.913], [-4.557, 4.504, 0.913], [-1.519, 1.308, 1.02], [-7.596, 1.308, 1.02], [-4.557, 1.308, 1.02], [0.0, 0.099, 1.087], [-6.076, 0.099, 1.087], [-3.038, 0.099, 1.087], [-1.519, 2.918, 1.897], [-7.596, 2.918, 1.897], [-4.557, 2.918, 1.897], [0.0, 2.961, 2.931], [-6.076, 2.961, 2.931], [-3.038, 2.961, 2.931], [0.0, 5.772, 3.02], [-6.076, 5.772, 3.02], [-3.038, 5.772, 3.02], [-7.596, 0.006, 4.054], [-4.557, 0.006, 4.054], [-1.519, 0.006, 4.054], [0.0, 2.826, 4.864], [-6.076, 2.826, 4.864], [-3.038, 2.826, 4.864], [-7.596, 1.616, 4.931], [-4.557, 1.616, 4.931], [-1.519, 1.616, 4.931], [-7.612, 4.232, 5.059], [-4.561, 4.233, 5.066], [-1.501, 4.234, 5.066], [-3.011, 3.049, 6.881], [-6.112, 3.049, 6.886], [-9.107, 3.035, 6.92], [-6.111, 5.636, 6.982], [-3.01, 5.629, 6.982], [-9.107, 5.66, 7.046], [-4.559, 4.456, 7.028], [-7.613, 4.434, 7.043], [-1.498, 4.435, 7.056], [-2.994, 1.448, 7.793], [-6.148, 1.45, 7.803], [-9.112, 1.464, 7.918], [-4.574, 1.431, 8.736], [-1.529, 1.495, 8.939], [-4.553, 4.289, 8.96], [-7.594, 1.494, 8.987], [-1.478, 4.345, 9.054], [-7.599, 4.351, 9.061], [-3.04, 4.302, 10.018], [-6.046, 4.256, 10.0], [-9.097, 4.504, 10.091], [-4.521, 1.472, 10.573], [-3.161, 0.12, 10.889], [-3.089, 2.687, 10.896], [-1.678, 1.308, 10.87], [-6.008, 2.65, 10.917], [-0.007, 0.312, 11.01], [-7.606, 1.552, 10.95], [-5.919, 0.053, 11.03], [-9.078, 2.958, 11.231], [-1.805, 1.529, 12.89], [-2.007, 4.382, 12.974], [-5.712, 5.718, 12.902], [-7.184, 1.356, 12.964], [-0.568, 3.11, 12.994], [-7.061, 4.342, 13.061], [-2.188, 1.331, 14.577], [-2.273, 4.541, 14.639], [-6.895, 1.622, 14.665], [-6.858, 4.132, 14.732], [-4.513, 5.833, 15.041], [-4.498, 2.883, 14.984], [0.002, 5.822, 15.172], [-9.108, 2.919, 15.292], [-2.348, 2.907, 16.909], [-6.866, 5.819, 16.883], [-2.704, 5.827, 17.218], [-4.808, 4.173, 17.017], [-4.821, 1.656, 17.027], [-7.214, 2.895, 17.258], [-0.272, 4.535, 17.196], [-0.282, 1.276, 17.19], [-0.518, 2.907, 19.171], [-5.021, 5.814, 19.063], [-7.467, 1.208, 19.194], [-2.919, 4.121, 19.221], [-7.463, 4.599, 19.194], [-2.916, 1.702, 19.229], [-5.353, 2.907, 19.344], [-0.837, 5.812, 19.427], [-7.736, 2.908, 21.203], [-3.19, 5.814, 21.238], [-5.591, 1.235, 21.296], [-1.038, 4.148, 21.455], [-5.59, 4.582, 21.293], [-1.034, 1.667, 21.458], [-3.534, 2.911, 21.506], [-8.034, 5.812, 21.441], [-5.918, 2.911, 23.319], [-1.495, 5.814, 23.449], [-3.798, 1.286, 23.595], [-8.422, 4.191, 23.462], [-3.798, 4.536, 23.593], [-8.422, 1.626, 23.463], [-1.71, 2.912, 23.626], [-6.142, 5.816, 23.466]]}, "structure_relaxed_in_r2scan": {"lattice_angstrom": [[0.0, 5.808, 0.0], [-9.115, 0.0, 0.0], [-0.795, -0.01, 40.632]], "species": ["V", "V", "Ir", "V", "Ir", "V", "Ir", "Ir", "Ir", "Ir", "Ir", "V", "V", "Ir", "V", "V", "V", "O", "V", "O", "O", "O", "Ga", "Ga", "Ga", "Ga", "O", "O", "O", "O", "O", "O", "Ga", "Ga", "Ga", "Ga", "Ga", "Ga", "O", "O", "O", "O", "O", "O", "O", "O", "O", "O", "O", "O", "Ga", "Ga", "Ga", "Ga", "Ga", "Ga", "O", "O", "O", "O", "O", "O", "Ga", "Ga", "Ga", "Ga", "Ga", "Ga", "O", "O", "O", "O", "O", "O", "O", "O", "O", "O", "O", "O", "Ga", "Ga", "Ga", "Ga", "Ga", "Ga", "O", "O", "O", "O", "O", "O", "Ga", "Ga", "Ga", "Ga", "Ga", "Ga", "O", "O", "O", "O", "O", "O", "O", "O", "O", "O", "O", "O", "Ga", "Ga", "Ga", "Ga", "Ga", "Ga", "O", "O", "O", "O", "O", "O", "Ga", "Ga", "Ga", "Ga", "O", "O", "Ga", "O", "O", "Ga", "O", "O", "O", "O", "Ga", "O", "Ga", "O", "V", "V", "V", "V", "Ir", "Ir", "Ir", "Ir", "Ir", "Ir", "Ir", "V", "V", "Ir", "V", "V", "Ir", "Ir", "V", "V", "V", "V", "Ir", "Ir", "Ir", "Ir", "V", "V", "V", "V", "Ir", "Ir", "Ir", "Ir", "V", "V", "V", "V", "Ir", "Ir"], "cartesian_positions_angstrom": [[-5.898, 1.511, -15.383], [-5.895, 4.347, -15.382], [-8.129, 0.023, -15.109], [-1.274, 1.266, -14.887], [-3.489, 2.929, -14.973], [-1.275, 4.592, -14.888], [-8.243, 2.929, -14.947], [-3.581, 0.025, -14.981], [-5.913, 0.025, -13.42], [-5.99, 2.929, -13.329], [-1.367, 2.929, -12.845], [-8.121, 4.58, -12.877], [-8.121, 1.276, -12.878], [-1.745, 0.024, -12.645], [-3.786, 1.518, -12.787], [-3.786, 4.34, -12.784], [-5.881, 2.929, -11.046], [-7.6, 1.598, -10.958], [-3.11, 2.93, -10.989], [-7.6, 4.258, -10.946], [-4.521, 1.533, -10.91], [-4.522, 4.326, -10.897], [-0.01, 2.926, -10.795], [-1.543, 0.03, -10.232], [-7.632, 0.027, -9.957], [-4.514, 0.029, -9.84], [-0.084, 0.043, -9.01], [-6.098, 0.057, -8.95], [-2.945, 0.054, -8.94], [-6.056, 2.906, -8.935], [-3.027, 2.909, -8.909], [-9.13, 2.902, -8.902], [-4.552, 2.925, -7.869], [-7.562, 2.924, -7.885], [-1.539, 2.926, -7.839], [-0.019, 5.743, -7.054], [-3.014, 5.734, -7.02], [-6.084, 5.743, -7.016], [-4.555, 4.543, -6.989], [-7.608, 4.536, -7.004], [-1.509, 4.512, -6.92], [-4.558, 1.34, -6.874], [-7.604, 1.343, -6.888], [-1.512, 1.34, -6.856], [-3.041, 0.16, -5.036], [0.012, 0.159, -5.043], [-6.079, 0.158, -5.041], [-3.038, 2.77, -4.931], [0.0, 2.77, -4.931], [-6.076, 2.77, -4.931], [-1.519, 1.561, -4.864], [-7.596, 1.561, -4.864], [-4.557, 1.561, -4.864], [-3.038, 4.38, -4.054], [0.0, 4.38, -4.054], [-6.076, 4.38, -4.054], [-1.519, 4.423, -3.02], [-7.596, 4.423, -3.02], [-4.557, 4.423, -3.02], [-1.519, 1.426, -2.931], [-7.596, 1.426, -2.931], [-4.557, 1.426, -2.931], [0.0, 1.469, -1.897], [-6.076, 1.469, -1.897], [-3.038, 1.469, -1.897], [-1.519, 4.288, -1.087], [-7.596, 4.288, -1.087], [-4.557, 4.288, -1.087], [0.0, 3.079, -1.02], [-6.076, 3.079, -1.02], [-3.038, 3.079, -1.02], [0.0, 5.69, -0.913], [-6.076, 5.69, -0.913], [-3.038, 5.69, -0.913], [-1.519, 4.504, 0.913], [-7.596, 4.504, 0.913], [-4.557, 4.504, 0.913], [-1.519, 1.308, 1.02], [-7.596, 1.308, 1.02], [-4.557, 1.308, 1.02], [0.0, 0.099, 1.087], [-6.076, 0.099, 1.087], [-3.038, 0.099, 1.087], [-1.519, 2.918, 1.897], [-7.596, 2.918, 1.897], [-4.557, 2.918, 1.897], [0.0, 2.961, 2.931], [-6.076, 2.961, 2.931], [-3.038, 2.961, 2.931], [0.0, 5.772, 3.02], [-6.076, 5.772, 3.02], [-3.038, 5.772, 3.02], [-7.596, 0.006, 4.054], [-4.557, 0.006, 4.054], [-1.519, 0.006, 4.054], [0.0, 2.826, 4.864], [-6.076, 2.826, 4.864], [-3.038, 2.826, 4.864], [-7.596, 1.616, 4.931], [-4.557, 1.616, 4.931], [-1.519, 1.616, 4.931], [-7.609, 4.223, 5.028], [-4.558, 4.224, 5.035], [-1.5, 4.224, 5.034], [-3.014, 3.047, 6.856], [-6.111, 3.048, 6.857], [-9.105, 3.032, 6.893], [-6.109, 5.639, 6.934], [-3.008, 5.632, 6.936], [-9.104, 5.659, 7.001], [-4.557, 4.459, 7.025], [-7.608, 4.433, 7.047], [-1.497, 4.433, 7.057], [-2.993, 1.44, 7.791], [-6.15, 1.445, 7.797], [-9.109, 1.453, 7.918], [-4.576, 1.426, 8.705], [-1.528, 1.484, 8.908], [-4.554, 4.292, 8.928], [-7.59, 1.491, 8.957], [-1.473, 4.335, 9.016], [-7.589, 4.354, 9.027], [-3.036, 4.291, 10.0], [-6.041, 4.262, 9.999], [-9.092, 4.483, 10.076], [-4.525, 1.452, 10.558], [-3.149, 0.119, 10.809], [-3.096, 2.669, 10.83], [-1.672, 1.302, 10.883], [-6.002, 2.642, 10.861], [-0.0, 0.304, 10.942], [-7.604, 1.549, 10.979], [-5.912, 0.058, 10.994], [-9.086, 2.94, 11.187], [-1.795, 1.534, 12.826], [-2.012, 4.389, 12.898], [-5.743, 5.744, 12.907], [-7.196, 1.35, 12.906], [-0.585, 3.114, 12.98], [-7.041, 4.349, 13.007], [-2.27, 1.304, 14.512], [-2.336, 4.593, 14.556], [-7.002, 1.691, 14.639], [-6.967, 4.106, 14.695], [-4.516, 5.862, 15.01], [-4.602, 2.907, 15.038], [-0.124, 5.842, 15.25], [-9.136, 2.935, 15.276], [-2.363, 2.924, 16.86], [-6.87, 5.838, 16.821], [-2.724, 5.841, 17.175], [-4.851, 4.294, 16.933], [-4.86, 1.605, 16.965], [-7.26, 2.91, 17.24], [-0.317, 4.47, 17.161], [-0.325, 1.383, 17.161], [-0.504, 2.923, 19.135], [-5.001, 5.828, 18.999], [-7.449, 1.204, 19.159], [-2.912, 4.106, 19.162], [-7.447, 4.628, 19.158], [-2.904, 1.747, 19.173], [-5.328, 2.922, 19.233], [-0.815, 5.827, 19.333], [-7.785, 2.919, 21.185], [-3.169, 5.824, 21.137], [-5.633, 1.242, 21.199], [-1.076, 4.116, 21.416], [-5.632, 4.595, 21.201], [-1.074, 1.723, 21.42], [-3.546, 2.92, 21.44], [-8.069, 5.823, 21.397], [-5.932, 2.919, 23.275], [-1.416, 5.822, 23.342], [-3.791, 1.21, 23.41], [-8.39, 4.211, 23.436], [-3.79, 4.63, 23.409], [-8.39, 1.625, 23.437], [-1.805, 2.919, 23.672], [-6.112, 5.823, 23.398]]}}, {"contact_face": "(130)", "contact_strains_percent": [3.3, -1.5], "area_angstrom2": 52.9, "formula": "Ga50Ir24O76V25", "electron_barrier_eV": 0.8, "hole_barrier_eV": 3.39, "interface_energy_J_per_m2": 1.89, "rough_electron_barriers_at_the_semiconductors_upper_and_lower_faces_from_the_field_in_its_middle_eV": [1.12, 0.47], "k_mesh": [6, 4, 1], "largest_force_eV_per_angstrom": 0.093, "relaxation_settled": true, "thickest_mixed_layer_angstrom": 0.3, "contact_atoms": 49, "contact_atoms_over_3.6_angstrom_from_the_semiconductors": 27, "structure_from_the_learned_potential": {"lattice_angstrom": [[0.0, 5.808, 0.0], [-9.115, 0.0, 0.0], [3.577, -1.029, 39.023]], "species": ["V", "V", "Ir", "Ir", "Ir", "Ir", "V", "V", "Ir", "Ir", "V", "V", "Ir", "Ir", "V", "O", "O", "O", "O", "Ga", "Ga", "O", "Ga", "Ga", "Ga", "O", "O", "O", "O", "O", "O", "Ga", "Ga", "Ga", "Ga", "Ga", "Ga", "O", "O", "O", "O", "O", "O", "O", "O", "O", "O", "O", "O", "Ga", "Ga", "Ga", "Ga", "Ga", "Ga", "O", "O", "O", "O", "O", "O", "Ga", "Ga", "Ga", "Ga", "Ga", "Ga", "O", "O", "O", "O", "O", "O", "O", "O", "O", "O", "O", "O", "Ga", "Ga", "Ga", "Ga", "Ga", "Ga", "O", "O", "O", "O", "O", "O", "Ga", "Ga", "Ga", "Ga", "Ga", "Ga", "O", "O", "O", "O", "O", "O", "O", "O", "O", "O", "O", "O", "Ga", "Ga", "Ga", "Ga", "Ga", "Ga", "O", "O", "O", "O", "O", "O", "Ga", "Ga", "Ga", "Ga", "O", "Ga", "O", "O", "Ga", "O", "O", "O", "Ga", "O", "O", "O", "O", "O", "Ga", "V", "Ga", "V", "V", "V", "Ir", "Ir", "Ir", "Ir", "V", "V", "V", "V", "Ir", "Ir", "Ir", "Ir", "V", "V", "V", "V", "Ir", "Ir", "Ir", "Ir", "V", "V", "V", "V", "Ir", "Ir", "Ir", "Ir", "V", "V"], "cartesian_positions_angstrom": [[-4.637, 2.46, -15.125], [-4.644, 5.365, -15.11], [-8.956, 1.0, -15.019], [-8.945, 3.911, -14.906], [-2.549, 0.985, -14.326], [-2.571, 3.89, -14.314], [-6.827, 5.451, -14.279], [-6.8, 2.552, -14.231], [-5.064, 1.09, -13.108], [-5.034, 3.982, -13.066], [-1.001, 2.291, -12.974], [-0.968, 5.185, -12.844], [-7.951, 1.045, -12.542], [-7.819, 4.032, -12.276], [-2.987, 3.158, -11.368], [-1.895, 4.844, -11.269], [-4.507, 1.614, -11.015], [-1.483, 1.917, -11.01], [-4.512, 4.274, -10.996], [-6.082, 2.802, -10.817], [-8.928, 2.819, -10.56], [-7.523, 1.444, -10.53], [-7.624, 5.404, -10.132], [-4.578, 0.046, -9.989], [-1.574, 0.301, -9.948], [-0.041, 5.758, -9.042], [-6.108, 5.683, -9.023], [-2.977, 3.021, -9.048], [-3.076, 0.178, -8.958], [-6.04, 2.884, -8.903], [0.008, 2.884, -8.751], [-4.461, 2.944, -7.936], [-1.589, 2.977, -7.82], [-7.52, 2.89, -7.772], [-6.062, 5.719, -7.054], [-0.001, 5.736, -7.05], [-3.053, 5.778, -7.006], [-4.528, 4.528, -7.002], [-7.59, 4.524, -6.979], [-1.541, 4.569, -6.947], [-4.552, 1.366, -6.921], [-1.531, 1.361, -6.902], [-7.578, 1.292, -6.887], [-3.046, 0.166, -5.047], [-0.002, 0.155, -5.07], [-6.058, 0.148, -5.074], [-3.038, 2.77, -4.931], [0.0, 2.77, -4.931], [-6.076, 2.77, -4.931], [-1.519, 1.561, -4.864], [-7.596, 1.561, -4.864], [-4.557, 1.561, -4.864], [-3.038, 4.38, -4.054], [0.0, 4.38, -4.054], [-6.076, 4.38, -4.054], [-1.519, 4.423, -3.02], [-7.596, 4.423, -3.02], [-4.557, 4.423, -3.02], [-1.519, 1.426, -2.931], [-7.596, 1.426, -2.931], [-4.557, 1.426, -2.931], [0.0, 1.469, -1.897], [-6.076, 1.469, -1.897], [-3.038, 1.469, -1.897], [-1.519, 4.288, -1.087], [-7.596, 4.288, -1.087], [-4.557, 4.288, -1.087], [0.0, 3.079, -1.02], [-6.076, 3.079, -1.02], [-3.038, 3.079, -1.02], [0.0, 5.69, -0.913], [-6.076, 5.69, -0.913], [-3.038, 5.69, -0.913], [-1.519, 4.504, 0.913], [-7.596, 4.504, 0.913], [-4.557, 4.504, 0.913], [-1.519, 1.308, 1.02], [-7.596, 1.308, 1.02], [-4.557, 1.308, 1.02], [0.0, 0.099, 1.087], [-6.076, 0.099, 1.087], [-3.038, 0.099, 1.087], [-1.519, 2.918, 1.897], [-7.596, 2.918, 1.897], [-4.557, 2.918, 1.897], [0.0, 2.961, 2.931], [-6.076, 2.961, 2.931], [-3.038, 2.961, 2.931], [0.0, 5.772, 3.02], [-6.076, 5.772, 3.02], [-3.038, 5.772, 3.02], [-7.596, 0.006, 4.054], [-4.557, 0.006, 4.054], [-1.519, 0.006, 4.054], [0.0, 2.826, 4.864], [-6.076, 2.826, 4.864], [-3.038, 2.826, 4.864], [-7.596, 1.616, 4.931], [-4.557, 1.616, 4.931], [-1.519, 1.616, 4.931], [-7.588, 4.232, 5.054], [-4.55, 4.232, 5.055], [-1.533, 4.23, 5.054], [-0.013, 3.052, 6.862], [-6.052, 3.051, 6.878], [-3.044, 3.028, 6.9], [-0.019, 5.641, 6.949], [-6.053, 5.64, 6.999], [-3.046, 5.65, 7.001], [-7.6, 4.457, 7.025], [-1.536, 4.436, 7.055], [-4.544, 4.43, 7.058], [-0.034, 1.451, 7.785], [-6.022, 1.461, 7.819], [-3.024, 1.445, 7.889], [-7.595, 1.515, 8.766], [-1.494, 1.444, 8.906], [-4.548, 1.486, 8.937], [-7.615, 4.358, 8.963], [-1.543, 4.288, 9.013], [-4.551, 4.321, 9.059], [-6.109, 4.482, 9.982], [-0.011, 4.324, 10.016], [-3.03, 4.246, 10.111], [-7.669, 1.438, 10.616], [-6.112, 0.302, 10.878], [-4.418, 1.253, 10.872], [-9.063, 0.128, 10.953], [-9.098, 2.718, 10.951], [-1.475, 1.41, 10.874], [-3.027, 2.631, 11.026], [-6.322, 2.898, 11.027], [-2.944, 0.059, 11.034], [-5.993, 3.075, 12.811], [-4.806, 1.604, 12.981], [-5.005, 4.534, 13.022], [-1.032, 1.535, 13.062], [-7.446, 2.894, 13.984], [-7.773, 5.827, 14.155], [-0.679, 3.061, 14.148], [-0.495, 0.291, 14.195], [-4.133, 4.396, 14.573], [-4.264, 1.419, 14.645], [-7.395, 1.466, 15.328], [-7.422, 4.368, 15.337], [-2.562, 5.826, 15.822], [-2.599, 2.873, 15.845], [-5.375, 2.874, 16.402], [-5.404, 5.82, 16.41], [-0.471, 1.413, 16.406], [-0.505, 4.33, 16.404], [-3.551, 1.434, 17.75], [-3.576, 4.342, 17.726], [-7.824, 2.901, 17.717], [-7.831, 5.784, 17.745], [-1.463, 2.9, 18.432], [-1.464, 5.781, 18.434], [-5.786, 1.44, 18.559], [-5.776, 4.34, 18.582], [-8.796, 1.44, 19.711], [-8.798, 4.336, 19.724], [-3.971, 2.889, 19.901], [-3.972, 5.795, 19.902], [-6.747, 2.885, 20.527], [-6.749, 5.794, 20.521], [-1.87, 1.446, 20.606], [-1.874, 4.341, 20.612], [-4.984, 1.437, 21.884], [-4.982, 4.334, 21.884], [-0.098, 2.887, 21.913], [-0.1, 5.79, 21.909], [-2.904, 2.898, 22.555], [-2.888, 5.814, 22.538], [-7.169, 1.428, 22.779], [-7.167, 4.331, 22.77]]}, "structure_relaxed_in_r2scan": {"lattice_angstrom": [[0.0, 5.808, 0.0], [-9.115, 0.0, 0.0], [3.583, -1.066, 38.911]], "species": ["V", "V", "Ir", "Ir", "Ir", "Ir", "V", "V", "Ir", "Ir", "V", "V", "Ir", "Ir", "V", "O", "O", "O", "O", "Ga", "Ga", "O", "Ga", "Ga", "Ga", "O", "O", "O", "O", "O", "O", "Ga", "Ga", "Ga", "Ga", "Ga", "Ga", "O", "O", "O", "O", "O", "O", "O", "O", "O", "O", "O", "O", "Ga", "Ga", "Ga", "Ga", "Ga", "Ga", "O", "O", "O", "O", "O", "O", "Ga", "Ga", "Ga", "Ga", "Ga", "Ga", "O", "O", "O", "O", "O", "O", "O", "O", "O", "O", "O", "O", "Ga", "Ga", "Ga", "Ga", "Ga", "Ga", "O", "O", "O", "O", "O", "O", "Ga", "Ga", "Ga", "Ga", "Ga", "Ga", "O", "O", "O", "O", "O", "O", "O", "O", "O", "O", "O", "O", "Ga", "Ga", "Ga", "Ga", "Ga", "Ga", "O", "O", "O", "O", "O", "O", "Ga", "Ga", "Ga", "Ga", "O", "Ga", "O", "O", "Ga", "O", "O", "O", "Ga", "O", "O", "O", "O", "O", "Ga", "V", "Ga", "V", "V", "V", "Ir", "Ir", "Ir", "Ir", "V", "V", "V", "V", "Ir", "Ir", "Ir", "Ir", "V", "V", "V", "V", "Ir", "Ir", "Ir", "Ir", "V", "V", "V", "V", "Ir", "Ir", "Ir", "Ir", "V", "V"], "cartesian_positions_angstrom": [[-4.642, 2.501, -15.073], [-4.662, 5.41, -15.058], [-8.944, 1.022, -15.035], [-8.941, 3.946, -14.877], [-2.514, 0.998, -14.306], [-2.55, 3.899, -14.3], [-6.829, 5.47, -14.279], [-6.79, 2.554, -14.224], [-5.052, 1.106, -13.115], [-5.068, 4.012, -13.065], [-0.928, 2.28, -13.034], [-1.02, 5.214, -12.878], [-7.966, 1.08, -12.541], [-7.856, 4.101, -12.252], [-3.049, 3.102, -11.346], [-1.885, 4.809, -11.277], [-4.507, 1.624, -10.974], [-1.501, 1.913, -11.0], [-4.482, 4.279, -10.955], [-6.1, 2.842, -10.841], [-8.943, 2.823, -10.575], [-7.522, 1.45, -10.526], [-7.632, 5.418, -10.104], [-4.576, 0.05, -9.961], [-1.577, 0.277, -9.964], [-0.057, 5.772, -9.008], [-6.103, 5.687, -8.986], [-2.983, 3.011, -9.006], [-3.064, 0.166, -8.934], [-6.047, 2.886, -8.89], [0.005, 2.894, -8.746], [-4.478, 2.946, -7.93], [-1.583, 2.973, -7.817], [-7.528, 2.896, -7.781], [-6.066, 5.72, -7.047], [-0.006, 5.736, -7.049], [-3.05, 5.769, -7.005], [-4.533, 4.526, -6.97], [-7.596, 4.523, -6.952], [-1.539, 4.56, -6.916], [-4.554, 1.363, -6.895], [-1.53, 1.358, -6.871], [-7.583, 1.301, -6.864], [-3.047, 0.17, -5.025], [-0.001, 0.161, -5.043], [-6.062, 0.156, -5.046], [-3.038, 2.77, -4.931], [0.0, 2.77, -4.931], [-6.076, 2.77, -4.931], [-1.519, 1.561, -4.864], [-7.596, 1.561, -4.864], [-4.557, 1.561, -4.864], [-3.038, 4.38, -4.054], [0.0, 4.38, -4.054], [-6.076, 4.38, -4.054], [-1.519, 4.423, -3.02], [-7.596, 4.423, -3.02], [-4.557, 4.423, -3.02], [-1.519, 1.426, -2.931], [-7.596, 1.426, -2.931], [-4.557, 1.426, -2.931], [0.0, 1.469, -1.897], [-6.076, 1.469, -1.897], [-3.038, 1.469, -1.897], [-1.519, 4.288, -1.087], [-7.596, 4.288, -1.087], [-4.557, 4.288, -1.087], [0.0, 3.079, -1.02], [-6.076, 3.079, -1.02], [-3.038, 3.079, -1.02], [0.0, 5.69, -0.913], [-6.076, 5.69, -0.913], [-3.038, 5.69, -0.913], [-1.519, 4.504, 0.913], [-7.596, 4.504, 0.913], [-4.557, 4.504, 0.913], [-1.519, 1.308, 1.02], [-7.596, 1.308, 1.02], [-4.557, 1.308, 1.02], [0.0, 0.099, 1.087], [-6.076, 0.099, 1.087], [-3.038, 0.099, 1.087], [-1.519, 2.918, 1.897], [-7.596, 2.918, 1.897], [-4.557, 2.918, 1.897], [0.0, 2.961, 2.931], [-6.076, 2.961, 2.931], [-3.038, 2.961, 2.931], [0.0, 5.772, 3.02], [-6.076, 5.772, 3.02], [-3.038, 5.772, 3.02], [-7.596, 0.006, 4.054], [-4.557, 0.006, 4.054], [-1.519, 0.006, 4.054], [0.0, 2.826, 4.864], [-6.076, 2.826, 4.864], [-3.038, 2.826, 4.864], [-7.596, 1.616, 4.931], [-4.557, 1.616, 4.931], [-1.519, 1.616, 4.931], [-7.589, 4.225, 5.032], [-4.55, 4.225, 5.033], [-1.536, 4.223, 5.031], [-0.016, 3.054, 6.846], [-6.053, 3.05, 6.862], [-3.045, 3.028, 6.888], [-0.02, 5.644, 6.92], [-6.054, 5.643, 6.967], [-3.049, 5.655, 6.986], [-7.6, 4.459, 7.021], [-1.537, 4.439, 7.053], [-4.544, 4.431, 7.06], [-0.046, 1.448, 7.785], [-6.022, 1.456, 7.82], [-3.028, 1.444, 7.909], [-7.601, 1.514, 8.742], [-1.495, 1.444, 8.904], [-4.555, 1.483, 8.935], [-7.614, 4.366, 8.938], [-1.542, 4.299, 8.99], [-4.558, 4.324, 9.036], [-6.113, 4.478, 9.98], [-0.011, 4.334, 10.004], [-3.032, 4.259, 10.097], [-7.672, 1.444, 10.596], [-6.124, 0.307, 10.84], [-4.427, 1.265, 10.905], [-9.06, 0.136, 10.919], [-9.094, 2.725, 10.912], [-1.473, 1.422, 10.925], [-3.027, 2.641, 10.986], [-6.338, 2.898, 10.998], [-2.953, 0.068, 11.007], [-6.039, 3.075, 12.802], [-4.811, 1.622, 12.903], [-5.053, 4.545, 12.973], [-1.09, 1.532, 12.998], [-7.543, 2.904, 13.922], [-7.839, 5.818, 14.11], [-0.587, 3.043, 14.08], [-0.544, 0.293, 14.182], [-4.098, 4.362, 14.486], [-4.229, 1.413, 14.572], [-7.365, 1.458, 15.307], [-7.304, 4.445, 15.32], [-2.572, 5.768, 15.788], [-2.572, 2.861, 15.817], [-5.343, 2.865, 16.296], [-5.389, 5.806, 16.302], [-0.504, 1.378, 16.351], [-0.536, 4.293, 16.453], [-3.521, 1.43, 17.713], [-3.574, 4.333, 17.713], [-7.82, 2.903, 17.541], [-7.816, 5.784, 17.588], [-1.433, 2.88, 18.41], [-1.438, 5.772, 18.375], [-5.74, 1.425, 18.475], [-5.748, 4.324, 18.492], [-8.802, 1.427, 19.668], [-8.799, 4.341, 19.678], [-3.962, 2.879, 19.8], [-3.954, 5.78, 19.819], [-6.741, 2.872, 20.415], [-6.74, 5.782, 20.425], [-1.842, 1.434, 20.564], [-1.844, 4.33, 20.555], [-4.999, 1.418, 21.801], [-5.006, 4.313, 21.786], [-0.091, 2.883, 21.855], [-0.091, 5.781, 21.854], [-2.913, 2.889, 22.469], [-2.897, 5.804, 22.474], [-7.156, 1.427, 22.665], [-7.151, 4.32, 22.663]]}}], "notes_on_the_results": {"notes": ["in cells 1, 2, 3 and 4 one or more of the contact's atoms have at least four O neighbours, as in their oxide, which the mixed layer's thickness can miss; the barrier is that of this reacted interface", "in cell 2 the two interfaces together hold much more O than the semiconductor's formula gives, as the search could add and remove atoms; a real contact with less O to draw on could have another barrier", "at electron barriers under 0.31 eV the Fermi level is inside r²SCAN's own conduction band, whose electrons may hold the barrier up", "the search could add or remove atoms at the chemical potentials given, as if from a reservoir, and the interface energy includes what that gained; had the two crystals been their only source, with pure elements left over, the same cells would give 2.13 J/m², or less if those elements reacted in turn", "the valence edge is the highest level on the k-mesh, without spin–orbit coupling, so the gap and the hole barrier may be a little over this method's converged values"]}, "run_times": ["structure search with the learned potential PET-MAD, 6 runs (131 to 255 atoms): 586 to 1,326 s each on 16 vCPUs (AMD EPYC, Intel Xeon).", "r²SCAN relaxation, 4 runs (131 to 180 atoms): 227 to 1,531 s each on 16 vCPUs (Intel Xeon).", "r²SCAN single point (165 atoms): 2,460 s on 16 vCPUs (Intel Xeon).", "r²SCAN single point, 3 runs (131 to 180 atoms): 263 to 458 s each on 16 vCPUs (Intel Xeon)."]}